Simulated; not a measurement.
{"formula": "C6H17Ag2N3O5S2", "space_group": "P2_1", "property": "orbital make-up of the electronic states", "method": {"name": "r²SCAN+rVV10, with Löwdin's projections of the states", "program": "our DFT code", "known_error": "In our tests on 61 crystals, our DFT code and VASP agreed within 0.05 eV on a centre and 1 point on a share nine times in ten, but another choice of orbitals often changes a share by 10 to 60% of itself, and typically moves a centre by 0.1 eV, or by 0.3 for an early metal's d and 0.7 for a metal's p."}, "notes": ["Our DFT code projects the states on free atoms' orbitals, made orthogonal by Löwdin's method, and our own script averages over energy, so counts and shares are approximate.", "A shell's centre is the mean energy of the middle 80% of its filled states, over all its element's atoms, and its marks are the means around their 10% and 90% points. Its count includes its share of the bonds, so a formally empty shell has one too.", "Energies are from the valence-band top, and states are counted down to −12 eV. A shell may have gaps between its marks, so its centre is a mean and needn't be a level. Weight in a distant band can pull a mark far out, and the centre too.", "The shares of the highest filled and the lowest empty state are means over any states that are degenerate with them. Those within 0.3 eV can differ, since a flatter band nearby can outweigh that state.", "The remaining notes are on the crystal's structure and ground state.", "r²SCAN+rVV10 puts Cu's and Ag's filled d levels too high, so such a compound's gap is typically 0.6 to 1.1 eV too narrow, and can close."], "caution": "Some of these results are doubtful; see the notes after them.", "structure": {"cell": {"a": 9.131, "b": 4.695, "c": 16.043, "beta": 105.31}, "sites": [["Ag", "2a", 0.0942, -0.0038, 0.022], ["Ag", "2a", 0.3829, 0.6706, 0.0074], ["C", "2a", 0.1092, 0.4785, 0.2825], ["C", "2a", 0.1472, 0.5664, 0.1991], ["C", "2a", 0.2507, 0.3535, 0.3463], ["C", "2a", 0.2809, 0.7851, 0.7088], ["C", "2a", 0.3626, 0.8266, 0.805], ["C", "2a", 0.4852, 0.1711, 0.1803], ["O", "2a", 0.0519, 0.0366, 0.5376], ["O", "2a", 0.183, 0.594, 0.6889], ["O", "2a", 0.2838, 0.1025, 0.3296], ["O", "2a", 0.3213, 0.5052, 0.4074], ["O", "2a", 0.324, 0.9386, 0.6543], ["N", "2a", 0.0562, 0.7243, 0.3243], ["N", "2a", 0.2716, 0.7229, 0.8607], ["N", "2a", 0.4288, 0.4341, 0.5836], ["H", "2a", 0.0081, 0.8543, 0.5126], ["H", "2a", 0.0397, 0.3192, 0.7136], ["H", "2a", 0.0193, 0.3184, 0.2689], ["H", "2a", 0.0302, 0.6613, 0.381], ["H", "2a", 0.1429, 0.8755, 0.3373], ["H", "2a", 0.1543, -0.0086, 0.574], ["H", "2a", 0.1793, 0.3768, 0.1689], ["H", "2a", 0.1859, 0.8636, 0.8598], ["H", "2a", 0.2198, 0.5373, 0.8364], ["H", "2a", 0.2415, 0.7175, 0.2132], ["H", "2a", 0.3712, 0.6087, 0.5973], ["H", "2a", 0.385, 0.0537, 0.818], ["H", "2a", 0.3983, 0.2563, 0.6125], ["H", "2a", 0.4018, 0.4126, 0.5171], ["H", "2a", 0.4213, 0.265, 0.2219], ["H", "2a", 0.4556, 0.9751, 0.3906], ["H", "2a", 0.4949, 0.4471, 0.8015], ["S", "2a", 0.016, 0.2367, 0.8764], ["S", "2a", 0.3704, 0.1827, 0.0679]], "relaxed_in": "r²SCAN+rVV10", "starting_structure": "a measured one from the Crystallography Open Database"}, "values": {"filled_shells": {"Ag 4d": {"electrons_per_atom": 9.9, "centre_eV": -3.19, "lower_mark_eV": -4.5, "upper_mark_eV": -1.4}, "C 2p": {"electrons_per_atom": 2.4, "centre_eV": -6.52, "lower_mark_eV": -9.9, "upper_mark_eV": -3.5}, "O 2p": {"electrons_per_atom": 4.8, "centre_eV": -4.42, "lower_mark_eV": -8.6, "upper_mark_eV": -2.0}, "N 2p": {"electrons_per_atom": 4.1, "centre_eV": -7.74, "lower_mark_eV": -9.9, "upper_mark_eV": -3.2}, "H 1s": {"electrons_per_atom": 0.5, "centre_eV": -7.65, "lower_mark_eV": -10.3, "upper_mark_eV": -4.2}, "S 3p": {"electrons_per_atom": 4.5, "centre_eV": -2.91, "lower_mark_eV": -6.0, "upper_mark_eV": -0.5}}, "shares_within_0.3_eV_of_the_valence_band_top_percent": {"S 3p": 59, "Ag 4d": 31, "H 1s": 2, "C 2p": 2, "N 2p": 2, "O 2p": 1, "the rest": 3}, "shares_within_0.3_eV_of_the_conduction_band_bottom_percent": {"S 3p": 10, "C 2p": 7, "Ag 4d": 3, "H 1s": 3, "N 2p": 2, "O 2p": 1, "the rest": 73}, "shares_of_the_highest_filled_state_percent": {"S 3p": 65, "Ag 4d": 27, "H 1s": 3, "C 2p": 2, "N 2p": 1, "the rest": 3}, "shares_of_the_lowest_empty_state_percent": {"S 3p": 10, "C 2p": 7, "Ag 4d": 5, "H 1s": 3, "N 2p": 2, "O 2p": 1, "the rest": 72}}, "ground_state": {"method": "r²SCAN+rVV10", "program": "our DFT code", "energy_above_hull_meV_per_atom": 98, "magnetic_order": "none"}, "notes_on_the_results": {"notes": ["What a shell has below the lowest energy that is counted, as in the 2s bands of N, O and F, is left out, so its count can be short. That limit may run through a band here, so the marks and centres of H 1s may depend on it.", "The rest of the states lies in shells that aren't named, such as most elements' outer s, or in no orbital, as between the atoms. At the conduction-band bottom it is so large that the named shells are a poor description. Most metals' empty p shells aren't projected on, so their neighbours' counts and shares take in part of that weight."]}, "run_times": {"this_property": ["Our DFT code, r²SCAN+rVV10 single point with density of states (70 atoms, 54 k-points, 336-point k-mesh for the density of states): 4.8 min on 16 vCPUs (AMD EPYC)."]}}